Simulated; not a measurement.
{"formula": "YPt4CuGa2", "space_group": "R-3m", "property": "relaxed structure and formation energy", "method": {"name": "r²SCAN", "program": "our DFT code", "known_error": "On alloys and other crystals with few anions or none in our tests, it missed measured formation enthalpies by 0.05 eV per atom and volumes by 1.5% on average. Its competing phases and elements may have used any of our builds. Put on one zero, their energies agreed within 0.13 meV per atom in nine of ten, but about one magnetic run in fifty ended in another state."}, "notes": ["A learned potential took the relaxation's first steps, and DFT finished it. No distortion of lower symmetry was looked for, except any that an order of spins or orbitals brings, so the crystal may be unstable against one.", "The values with spin–orbit coupling rest on a further run, with no atom moved. All the others leave it out. In our tests on six compounds, our DFT code and VASP differed by 0.01 eV per atom on average in the coupling's effect on the formation energy.", "The hull is built from a list of measured and predicted phases of these elements, in the same method. Most of those were relaxed by a learned potential and then loosely by DFT, which in a few left the potential's cell as it was.", "In our tests the cohesive energies of 22 transition metals missed by 0.4 eV per atom on average, and a compound carries its elements' errors in proportion.", "The states at the Fermi level are averaged over about 0.1 eV.", "A label such as Pt1 counts that element's sites, in the structure's order.", "The formation energy is relative to hcp Y (ferromagnetic in r²SCAN, unlike the real metal; the moments lower that metal by about 40 meV per Y atom), fcc Pt, fcc Cu and α-Ga.", "Our list of phases has no other structure of this formula, so none was compared."], "structure": {"cell": {"a": 4.243, "c": 25.555}, "sites": [["Y", "3a", 0, 0, 0], ["Pt", "6c", 0, 0, 0.1329], ["Pt", "6c", 0, 0, 0.4021], ["Cu", "3b", 0, 0, 0.5], ["Ga", "6c", 0, 0, 0.2408]], "relaxed_in": "r²SCAN", "before_relaxation": {"source": "a calculated one from the Alexandria database", "space_group": "R-3m", "cell": {"a": 4.327, "c": 25.073}, "sites": [["Y", "3a", 0, 0, 0], ["Pt", "6c", 0, 0, 0.1307], ["Pt", "6c", 0, 0, 0.4], ["Cu", "3b", 0, 0, 0.5], ["Ga", "6c", 0, 0, 0.2418]]}}, "values": {"formation_energy_eV_per_atom": -0.764, "energy_above_hull_meV_per_atom": 84, "cohesive_energy_eV_per_atom": 5.32, "band_gap_eV": 0.0, "states_at_fermi_level_per_eV_per_atom": 0.35, "unenhanced_sommerfeld_coefficient_mJ_per_K2_per_mol_of_atoms": 0.82, "density_g_per_cm3": 13.4, "volume_Å3_per_atom": 16.6, "magnetic_order": "none", "formation_energy_with_spin_orbit_eV_per_atom": -0.735, "band_gap_with_spin_orbit_eV": 0.0, "states_at_fermi_level_with_spin_orbit_per_eV_per_atom": 0.33, "dimensions_of_bonding": 3, "is_polar": false, "nearest_neighbours_Å": {"Pt–Cu": 2.5, "Pt–Ga": 2.52, "Y–Pt": 3.01}, "neighbours": {"Y": "8 Pt (6 at 3.01 and 2 at 3.40 Å) and 6 Ga at 3.40 Å", "Pt1": "3 Cu at 2.60 Å, 4 Ga (3 at 2.66 and 1 at 2.76 Å), 6 Pt (3 at 2.95 and 3 at 3.00 Å) and 1 Y at 3.40 Å", "Pt2": "1 Cu at 2.50 Å, 3 Ga at 2.52 Å, 3 Pt at 2.95 Å and 3 Y at 3.01 Å", "Cu": "8 Pt (2 at 2.50 and 6 at 2.60 Å) [cube]", "Ga": "7 Pt (3 at 2.52, 3 at 2.66 and 1 at 2.76 Å), 3 Cu at 3.10 Å and 3 Y at 3.40 Å"}, "lowest_mixture_of_other_formulas": [{"formula": "YPt3Ga2", "space_group": "P6_3/mmc", "share_of_atoms": 0.341, "formation_energy_eV_per_atom": -1.028, "structure_is_from": "Alexandria"}, {"formula": "Pt2CuGa", "space_group": "I4/mmm", "share_of_atoms": 0.33, "formation_energy_eV_per_atom": -0.521, "structure_is_from": "OQMD"}, {"formula": "Y6Pt13Ga4", "space_group": "Im-3m", "share_of_atoms": 0.261, "formation_energy_eV_per_atom": -1.173}, {"formula": "Pt2Cu5Ga", "space_group": "Pbam", "share_of_atoms": 0.068, "formation_energy_eV_per_atom": -0.285, "structure_is_from": "Alexandria"}], "energy_above_that_mixture_meV_per_atom": 84}, "notes_on_the_results": {"notes": ["No lower state came from starting with parallel spins."]}, "run_times": {"relaxation_and_ground_state": ["The learned potential PET-MAD, first guess at the structure, which DFT may not use (8 atoms): 13 s on 4 vCPUs (AMD EPYC).", "Our DFT code, r²SCAN single point, 5 runs (8 atoms): from 9 s (338 k-points, light settings) to 19 s (338 k-points, spin-polarised, light settings) on 4 vCPUs (Intel Xeon), summing to 78 s.", "Our DFT code, r²SCAN relaxation (8 atoms, 338 k-points, 6 steps): 10 s on 16 vCPUs (Intel Xeon).", "Our DFT code, r²SCAN single point with band energies (8 atoms, 392 k-points, bands at 180 k-points): 15 s on 16 vCPUs (Intel Xeon).", "Our DFT code, r²SCAN single point with density of states (8 atoms, 196 k-points, 1,568-point k-mesh for the density of states): 29 s on 4 vCPUs (Intel Xeon).", "Our DFT code, r²SCAN+SOC single point with density of states (8 atoms, 196 k-points, 1,568-point k-mesh for the density of states): 29 s on 16 vCPUs (Intel Xeon).", "Together these used 22 vCPU-minutes."]}}